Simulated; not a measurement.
{"material": "amorphous SiO₂/largely crystalline HfO₂ with an oxide layer of 50% Nd and 50% Sc", "family": "dipole layers between amorphous silica and largely crystalline hafnia", "design": {"dopant": "Sc", "codopant": "Nd", "share": 50}, "added_cations_1e14_per_cm2": {"Nd": 3.63, "Sc": 3.63}, "method": "Learned potentials made this structure. NEP89 quenched the two films, and PET-MAD relaxed them, and then, with every mass set to 25 u, melted the middle of the stack at 5000 K, held it at 3200 K for 4.5 ps, cooled it to 1400 K in 9 ps and then to 100 K, and relaxed it. r²SCAN in our DFT code at 500 eV (PAW, Γ point, dipole correction) then relaxed it for up to 12 steps, towards 0.12 eV/Å. Atoms tagged 0 stayed where the potentials put them, and those tagged 2 moved as one body. The undoped stacks' and crystalline oxides' values were calculated beforehand in our DFT code, with the same PAW files. A threshold shift is the vacuum step of a blank, which is the same stack with a layer of HfO₂, less this stack's. The learned potential is poor for open 4f shells, so it melted La in place of Nd, and only the DFT relaxation tells the two apart. There Nd is trivalent, with its 4f electrons held in the core, so their levels are left out of the gap.", "check_against_measurements": "This method missed its check: for six elements, differences between mean shifts were 0.32 V off, where 0.25 was allowed and predicting no change gives 0.44. That supports a large change's direction, and not its size. The other quantities are unchecked. No measured shift was compared for Nd. Measured with Sc alone, in other stacks: −0.05 V for a whole film of its oxide, with fixed charge taken out (Adachi et al., ECS Transactions 11(4), 157, 2007).", "limits": "There is no silicon channel, gate metal or fixed charge, and the layer was put at the interface by hand. The potentials have no explicit long-range electrostatics. PET-MAD's energies favour large dipoles more than r²SCAN's do, so it probably exaggerates differences between layers. The slab's free faces can set its gap. The melt's height is fixed by an assumed volume for each oxide, which the added thickness mostly repeats.", "note": "This is one small glass. Its step scatters from glass to glass by 0.6 to 1.2 V, depending on the layer, so only the mean of many is a prediction. A state's shares are as our DFT code divides it among the atoms, and another division would give other shares.", "caution": "Some of these results are doubtful; see the notes after them.", "zero_of_the_shifts": "The blank only adds HfO₂ to HfO₂, which should shift nothing, yet its vacuum step lies 0.26 ± 0.05 V from that of the stack with no layer, for an unknown cause. So the zero of these shifts is unsure by about that much, and those from the blank were mostly more negative than the measured ones.", "threshold_shift_of_all_cells_V": {"mean": -0.433, "standard_error": 0.063, "cells": 128, "mean_from_the_stack_with_no_layer": -0.168}, "r2SCAN": {"vacuum_step_hafnia_less_silica_eV": -1.291, "slab_gap_eV": 4.283, "highest_filled_state_shares": {"O": 0.94, "Si": 0.02, "Hf": 0.01, "Nd": 0.03, "Sc": 0.0}, "lowest_empty_state_shares": {"O": 0.34, "Si": 0.01, "Hf": 0.28, "Nd": 0.03, "Sc": 0.34}, "threshold_shift_V": -0.399, "largest_force_left_eV_per_angstrom": 0.085, "dopants": {"Nd": {"effective_coordination_number": 4.89, "oxygen_bond_angstrom": 2.353, "share_of_its_oxygens_on_Si": 0.48, "share_of_its_oxygens_on_Hf": 0.62}, "Sc": {"effective_coordination_number": 4.49, "oxygen_bond_angstrom": 2.056, "share_of_its_oxygens_on_Si": 0.44, "share_of_its_oxygens_on_Hf": 0.67}}, "Si_O_Si_bridges": 39, "oxygens_on_one_Si": 18, "O_O_bonds": 0}, "structure_from_the_learned_potentials": {"cell_angstrom": [10.5, 10.5, 29.0], "elements": "O O O O O O O O O Si O O Si Si O Si Si Si O O O O O O O Si O O O O O Si O O O O O O O O O O Si Si Si O Si O O O Si O O O Si Si O O Si Si Si O Si O Si Si O O Si O Si Si O Hf O O O O O O O Hf Hf O O O Hf Hf O Hf O O O Hf Hf O Hf O O O Hf O O O O O O Hf O O O O Hf O O Hf O Hf Hf O O O O Hf O Hf O O O O O Hf O Hf Hf O Hf Hf O Hf O Hf O O Nd O O O Sc O O Nd Nd Nd O Sc O O O O Sc O Sc O", "tags": "10010001001010111010110111011000110111100011001000000010111011111011000022212112122111212112221111111212121121222111112212211211122222122122212211111111111111111111", "positions_angstrom": [[0.785, 0.574, 10.186], [7.977, 2.748, 6.946], [0.426, 9.484, 7.528], [0.824, 7.618, 14.008], [2.584, 2.646, 5.818], [4.185, 0.449, 6.28], [9.515, 9.741, 5.341], [1.713, 5.414, 10.036], [2.039, 4.202, 7.845], [7.746, 1.691, 8.141], [10.209, 9.789, 12.963], [6.371, 1.012, 7.685], [2.204, 0.605, 9.493], [0.568, 9.525, 5.902], [4.668, 8.549, 15.906], [5.227, 4.825, 9.604], [2.188, 5.19, 11.588], [9.56, 9.828, 8.316], [5.48, 0.146, 10.327], [1.297, 8.131, 5.404], [8.677, 6.307, 10.112], [3.039, 1.56, 10.616], [8.597, 4.931, 5.704], [7.384, 8.411, 17.464], [7.382, 1.995, 9.737], [4.083, 2.718, 11.001], [0.085, 3.268, 6.316], [8.189, 7.967, 11.988], [5.449, 5.604, 11.055], [8.351, 9.051, 7.56], [9.152, 0.88, 8.146], [5.559, 10.349, 6.937], [3.189, 3.857, 11.738], [1.094, 4.98, 12.724], [2.138, 6.81, 7.58], [2.206, 9.49, 12.652], [9.389, 9.022, 9.744], [9.82, 2.175, 13.12], [4.692, 3.314, 9.647], [9.245, 4.48, 8.288], [2.243, 1.184, 7.971], [7.773, 6.522, 7.655], [9.472, 2.798, 14.542], [4.615, 6.94, 11.697], [9.147, 3.828, 6.78], [1.614, 5.299, 5.522], [9.252, 7.758, 10.772], [8.038, 7.598, 5.319], [1.598, 0.23, 5.569], [6.657, 4.666, 8.915], [1.607, 3.85, 6.326], [4.051, 5.562, 8.838], [10.165, 6.702, 6.684], [6.602, 9.758, 5.798], [6.536, 1.222, 10.926], [1.216, 6.734, 6.245], [3.068, 9.729, 9.569], [3.055, 5.405, 15.307], [4.649, 9.43, 9.684], [2.69, 1.112, 6.401], [5.6, 5.497, 18.645], [3.072, 6.526, 11.855], [0.061, 8.02, 15.411], [4.862, 8.119, 10.623], [0.848, 8.632, 12.67], [8.066, 5.465, 8.836], [3.176, 1.975, 14.316], [8.407, 3.997, 14.434], [8.619, 6.443, 6.283], [5.19, 9.317, 8.169], [2.451, 5.576, 8.593], [8.099, 9.102, 5.949], [5.475, 3.983, 21.864], [4.005, 7.484, 23.251], [2.709, 2.237, 23.626], [4.556, 8.084, 19.115], [5.152, 9.233, 23.677], [9.34, 5.745, 19.967], [6.719, 6.013, 19.772], [8.004, 3.985, 21.674], [0.822, 9.083, 16.3], [6.591, 5.733, 22.155], [1.341, 2.236, 22.151], [1.563, 2.236, 19.985], [5.265, 1.866, 16.048], [9.198, 2.417, 19.181], [1.342, 9.235, 22.149], [0.148, 5.826, 18.414], [10.403, 2.233, 23.678], [2.858, 0.627, 19.577], [6.905, 10.179, 14.685], [2.71, 9.238, 23.624], [2.708, 5.739, 23.625], [4.005, 0.483, 23.254], [8.13, 4.081, 19.441], [4.086, 2.301, 19.757], [2.729, 3.848, 19.377], [9.457, 0.078, 17.826], [9.018, 8.589, 15.247], [1.235, 4.184, 17.984], [4.938, 6.6, 15.269], [2.755, 7.485, 21.667], [1.89, 9.203, 19.988], [5.15, 5.733, 23.677], [1.59, 0.413, 18.063], [7.959, 5.736, 23.63], [6.807, 2.074, 19.965], [5.383, 2.045, 18.175], [0.225, 3.986, 21.865], [6.912, 9.316, 19.986], [0.226, 7.486, 21.864], [10.403, 9.235, 23.677], [9.256, 7.485, 23.257], [6.923, 0.543, 17.774], [5.635, 6.239, 17.217], [4.006, 3.376, 15.452], [8.802, 4.95, 17.664], [0.493, 9.2, 18.339], [4.004, 3.983, 23.255], [8.005, 0.485, 21.672], [10.373, 6.446, 15.952], [7.961, 2.237, 23.632], [8.006, 7.484, 21.672], [8.126, 10.28, 16.273], [6.256, 4.001, 18.409], [6.592, 2.235, 22.157], [3.712, 3.317, 17.498], [9.524, 9.306, 19.934], [1.615, 5.625, 20.05], [2.755, 0.485, 21.668], [5.477, 0.485, 21.864], [9.258, 0.484, 23.255], [0.226, 0.485, 21.861], [1.34, 5.737, 22.151], [2.912, 7.297, 19.628], [5.152, 2.234, 23.681], [6.593, 9.235, 22.154], [8.183, 0.529, 19.518], [5.479, 7.484, 21.863], [9.255, 3.984, 23.258], [7.96, 9.237, 23.629], [8.233, 7.777, 19.602], [2.752, 3.985, 21.67], [10.402, 5.735, 23.679], [7.119, 5.221, 13.189], [4.357, 0.245, 18.267], [5.453, 2.23, 11.78], [0.269, 7.686, 11.442], [8.213, 9.615, 13.106], [7.467, 0.509, 11.984], [6.991, 6.606, 14.975], [1.184, 1.205, 12.443], [4.613, 0.093, 14.642], [0.227, 2.169, 17.391], [4.116, 5.467, 19.323], [1.14, 5.284, 14.684], [1.577, 7.363, 18.172], [9.564, 7.568, 18.067], [9.042, 1.554, 15.605], [0.348, 3.456, 15.243], [8.192, 6.706, 16.517], [5.364, 4.555, 14.574], [5.481, 9.079, 17.812], [5.181, 7.129, 13.192]]}, "structure_after_r2SCAN": {"cell_angstrom": [10.5, 10.5, 29.0], "elements": "O O O O O O O O O Si O O Si Si O Si Si Si O O O O O O O Si O O O O O Si O O O O O O O O O O Si Si Si O Si O O O Si O O O Si Si O O Si Si Si O Si O Si Si O O Si O Si Si O Hf O O O O O O O Hf Hf O O O Hf Hf O Hf O O O Hf Hf O Hf O O O Hf O O O O O O Hf O O O O Hf O O Hf O Hf Hf O O O O Hf O Hf O O O O O Hf O Hf Hf O Hf Hf O Hf O Hf O O Nd O O O Sc O O Nd Nd Nd O Sc O O O O Sc O Sc O", "tags": "10010001001010111010110111011000110111100011001000000010111011111011000022212112122111212112221111111212121121222111112212211211122222122122212211111111111111111111", "positions_angstrom": [[0.755, 0.546, 10.151], [7.977, 2.748, 6.946], [0.426, 9.484, 7.528], [0.801, 7.607, 13.862], [2.584, 2.646, 5.818], [4.185, 0.449, 6.28], [9.515, 9.741, 5.341], [1.668, 5.416, 9.997], [2.039, 4.202, 7.845], [7.746, 1.691, 8.141], [10.257, 9.772, 12.817], [6.371, 1.012, 7.685], [2.177, 0.605, 9.48], [0.568, 9.525, 5.902], [4.526, 8.66, 15.652], [5.221, 4.807, 9.589], [2.147, 5.189, 11.536], [9.56, 9.828, 8.316], [5.417, 0.155, 10.323], [1.297, 8.131, 5.404], [8.688, 6.284, 10.105], [2.988, 1.577, 10.608], [8.597, 4.931, 5.704], [7.246, 8.515, 17.233], [7.347, 2.028, 9.715], [4.055, 2.717, 10.992], [0.085, 3.268, 6.316], [8.244, 7.881, 11.983], [5.429, 5.612, 11.034], [8.351, 9.051, 7.56], [9.152, 0.88, 8.146], [5.559, 10.349, 6.937], [3.196, 3.905, 11.683], [1.029, 4.966, 12.632], [2.138, 6.81, 7.58], [2.276, 9.476, 12.587], [9.358, 9.009, 9.734], [9.799, 2.108, 12.927], [4.688, 3.294, 9.633], [9.245, 4.48, 8.288], [2.243, 1.184, 7.971], [7.773, 6.522, 7.655], [9.39, 2.838, 14.27], [4.554, 6.959, 11.602], [9.147, 3.828, 6.78], [1.614, 5.299, 5.522], [9.286, 7.729, 10.736], [8.038, 7.598, 5.319], [1.598, 0.23, 5.569], [6.657, 4.666, 8.915], [1.607, 3.85, 6.326], [4.051, 5.562, 8.838], [10.165, 6.702, 6.684], [6.602, 9.758, 5.798], [6.504, 1.224, 10.883], [1.216, 6.734, 6.245], [3.035, 9.731, 9.544], [2.966, 5.46, 15.083], [4.611, 9.442, 9.65], [2.69, 1.112, 6.401], [5.42, 5.606, 18.379], [3.024, 6.532, 11.796], [-0.041, 8.081, 15.192], [4.824, 8.094, 10.508], [0.906, 8.628, 12.543], [8.066, 5.465, 8.836], [3.074, 1.976, 13.948], [8.383, 4.065, 14.042], [8.619, 6.443, 6.283], [5.19, 9.317, 8.169], [2.451, 5.576, 8.593], [8.099, 9.102, 5.949], [5.272, 4.111, 21.551], [3.803, 7.612, 22.938], [2.507, 2.365, 23.313], [4.385, 8.181, 18.835], [4.949, 9.361, 23.364], [9.156, 5.87, 19.676], [6.527, 6.116, 19.506], [7.802, 4.113, 21.361], [0.705, 9.186, 16.037], [6.389, 5.861, 21.842], [1.138, 2.365, 21.838], [1.365, 2.37, 19.658], [5.12, 1.9, 15.737], [9.002, 2.546, 18.88], [1.14, 9.363, 21.836], [-0.008, 5.944, 18.132], [10.201, 2.361, 23.365], [2.675, 0.76, 19.27], [6.804, 10.215, 14.442], [2.508, 9.366, 23.311], [2.506, 5.868, 23.312], [3.803, 0.612, 22.941], [7.943, 4.218, 19.142], [3.893, 2.441, 19.446], [2.544, 3.963, 19.039], [9.31, 0.198, 17.565], [8.92, 8.66, 15.007], [1.063, 4.304, 17.644], [4.782, 6.666, 15.06], [2.553, 7.613, 21.354], [1.713, 9.334, 19.677], [4.948, 5.861, 23.363], [1.43, 0.562, 17.74], [7.757, 5.864, 23.317], [6.608, 2.187, 19.661], [5.2, 2.153, 17.878], [0.022, 4.114, 21.552], [6.715, 9.448, 19.677], [0.024, 7.614, 21.55], [10.201, 9.363, 23.364], [9.054, 7.613, 22.944], [6.763, 0.656, 17.485], [5.468, 6.367, 16.973], [3.919, 3.395, 15.098], [8.627, 5.067, 17.385], [0.344, 9.33, 18.051], [3.802, 4.111, 22.942], [7.803, 0.613, 21.359], [10.237, 6.523, 15.764], [7.759, 2.365, 23.318], [7.804, 7.612, 21.359], [7.975, 10.397, 16.035], [6.069, 4.117, 18.119], [6.39, 2.364, 21.843], [3.562, 3.393, 17.152], [9.339, 9.438, 19.661], [1.425, 5.736, 19.738], [2.552, 0.614, 21.355], [5.275, 0.614, 21.551], [9.055, 0.612, 22.942], [0.024, 0.613, 21.547], [1.138, 5.865, 21.838], [2.741, 7.403, 19.33], [4.949, 2.362, 23.368], [6.391, 9.363, 21.841], [8.003, 0.662, 19.232], [5.277, 7.612, 21.55], [9.053, 4.112, 22.945], [7.758, 9.366, 23.316], [8.069, 7.919, 19.306], [2.55, 4.114, 21.357], [10.2, 5.864, 23.366], [7.063, 5.439, 13.001], [4.208, 0.351, 18.026], [5.419, 2.202, 11.764], [0.331, 7.67, 11.323], [8.233, 9.607, 12.996], [7.48, 0.472, 11.856], [6.861, 6.708, 14.794], [1.187, 1.17, 12.376], [4.522, 0.078, 14.32], [0.023, 2.283, 17.156], [3.927, 5.57, 19.03], [1.028, 5.316, 14.572], [1.429, 7.475, 17.871], [9.436, 7.703, 17.807], [8.888, 1.664, 15.38], [0.234, 3.47, 15.051], [8.064, 6.821, 16.29], [5.262, 4.646, 14.286], [5.334, 9.196, 17.569], [5.125, 7.283, 13.053]]}, "notes_on_the_results": {"known_limit": "Where our DFT code holds a lanthanide's 4f shell in the core, it uses pslibrary's PAW files with an added f projector. That projector was set by agreement with VASP, so a repeat in VASP isn't wholly independent. "}, "run_times": ["melt and quench of 2 cells with the learned potential PET-MAD, 64 runs (164 atoms): 2,202 to 6,378 s each on 4 vCPUs (AMD EPYC, Intel Xeon).", "r²SCAN relaxation in our DFT code, 128 runs (164 atoms): 132 to 704 s each on 16 vCPUs (AMD EPYC, Intel Xeon).", "HSE06 single point in our DFT code, 4 runs (164 atoms): 435 to 778 s each on 16 vCPUs (AMD EPYC)."]}